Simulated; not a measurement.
{"formula": "YInO3", "space_group": "P6_3cm", "property": "point defect", "of": {"defect": "N on O's site", "site": ["O", "4b", "1/3", "2/3", 0.2422]}, "method": {"name": "r²SCAN supercell at one k-point, searched from several starting structures in PBEsol, corrected for its size, and set against HSE06's band edges, with the energies of the states that are stable or nearly so from a larger supercell of 210 atoms", "program": "VASP 6.6.1, with our DFT code for the band edges and the permittivity, and pydefect 0.10.1 for the correction", "known_error": "Twenty-four acceptors' levels were 0.26 eV from measured ones on average, and mostly too deep; formation energies were 0.5 eV off for Schottky and Frenkel pairs, nearly all in halides, and a like calculation of neutral oxygen vacancies was 0.8 eV off; those tests had no larger supercell, with which 21 acceptors' error fell from 0.22 to 0.16 eV."}, "notes": ["The remaining notes are on the crystal's structure and ground state.", "The gap in r²SCAN is typically 20 to 30% too narrow, by our tests."], "caution": "Some of these results are doubtful; see the notes after them.", "values": {"host_band_gap_eV": 3.57, "stable_charges": null, "transition_levels": [{"charges": "+3/+2", "above_valence_band_eV": 0.93, "below_conduction_band_eV": 2.64}, {"charges": "+2/+1", "above_valence_band_eV": null, "below_conduction_band_eV": null}, {"charges": "+1/0", "above_valence_band_eV": null, "below_conduction_band_eV": null}, {"charges": "0/-1", "above_valence_band_eV": 1.96, "below_conduction_band_eV": 1.61}], "formation_energy_with_fermi_level_at_valence_band_top_eV": {"+3": -0.43, "+2": 0.5, "+1": null, "0": 2.63, "-1": 4.59}, "formation_energy_with_fermi_level_in_mid_gap_eV": null, "growth_for_these_energies": {"favours_the_defect": "most", "chemical_potentials_from_elements_at_0_K_eV": {"N": -1.03, "O": -3.07}, "in_equilibrium_with": ["N₂ gas at 1000 K and 1 bar", "solid In₂O₃ from the Materials Project", "solid InO from Alexandria"]}, "unpaired_electrons": {"+3": 2, "+2": 1, "+1": 0, "0": 1, "-1": 0}, "capture_of_a_carrier": {"charge_before": -1, "captures": "hole", "zero_phonon_line_eV": 1.96, "relaxation_energy_eV": 0.98, "mean_phonon_energy_meV": 40, "huang_rhys_factor": 24.5, "classical_barrier_to_nonradiative_capture_eV": 0.25, "emission_peak_if_radiative_eV": 0.98, "emission_width_at_300_K_eV": 0.58}}, "structure": {"cell": {"a": 6.288, "c": 12.27}, "sites": [["Y", "2a", 0, 0, 0], ["Y", "4b", "1/3", "2/3", 0.0356], ["In", "6c", 0.3334, 0, 0.2702], ["O", "2a", 0, 0, 0.3022], ["O", "4b", "1/3", "2/3", 0.2422], ["O", "6c", 0.3059, 0, 0.0991], ["O", "6c", 0.3622, 0, 0.4397]], "relaxed_in": "r²SCAN", "starting_structure": "a measured one from the Crystallography Open Database"}, "ground_state": {"method": "r²SCAN", "program": "our DFT code", "energy_above_hull_meV_per_atom": 4, "magnetic_order": "none"}, "notes_on_the_results": {"notes": ["Charges from +3 to −1 were calculated, in a supercell of 90 atoms whose images lie 10.9 Å apart. There, at one mean-value k-point, away from Γ, VASP relaxed 92 defect structures with PBEsol, and then, with r²SCAN, the best at each charge that the defect held. A relaxation stops, often at its first step in the second functional, once it is predicted to gain under 4 meV more in the first or 8 meV in the second, and that gain is counted. One that runs out of steps may have up to 50 meV left. The size correction (after Kumagai and Oba) uses a static permittivity of 12.5 to 12.7 by axis. Each of three sites of O had its own search through the charges. The numbers here are for the site O2, on which the defect costs least in r²SCAN, to within 0.05 eV, at a charge of 0. Of the four sites that O has, only three were calculated.", "Aligned by the mean electrostatic potential, HSE06's valence-band top lies 0.69 eV below r²SCAN's, and its conduction-band bottom 0.24 eV above r²SCAN's, whose gap is 2.64 eV with the supercell's settings. Unless it is said below, a deep level stays put while those edges move, so its depth changes by that edge's shift.", "With r²SCAN, VASP also relaxed the states that are stable or nearly so in a larger supercell, of 210 atoms whose images lie 13.8 Å apart, and corrected them likewise. That changed their energies by −0.02 eV at +3, 0.00 eV at +2, 0.00 eV at +1, −0.01 eV at 0 and −0.01 eV at −1. The results include those changes, while the structures, the relaxation that follows a capture and any other state's energy are the first cell's. Counting from the valence-band top, the first cell alone gave (+3/+2) at 0.91 eV; (+2/0) at 1.07 eV; (0/−1) at 1.96 eV. Not all of that is settled.", "At a charge of −1, it has 3 In at 2.08 Å and 1 Y at 2.43 Å, where O had 3 In at 2.12 Å and 1 Y at 2.53 Å. At a charge of 0, with one unpaired electron and 73% of the atoms' spin on one N, it has 3 In at 2.13 Å and 1 Y at 2.94 Å, where O had 3 In at 2.12 Å and 1 Y at 2.53 Å, and lies 0.3 Å off the site. At a charge of +2, with one unpaired electron and 81% of the atoms' spin on one N and one O, it has 1 O at 1.36 Å and 2 In at 2.11 to 2.30 Å, where O had 3 In at 2.12 Å and 1 Y at 2.53 Å (of which 1 Y is now 3.62 Å away and 1 In is now 2.41 Å away), and lies 0.8 Å off the site, and one O atom has moved 1.1 Å towards the defect's site. At a charge of +3, with two unpaired electrons and 83% of the atoms' spin on one N and one O, it has 1 O at 1.26 Å and 1 In at 2.30 Å, where O had 3 In at 2.12 Å and 1 Y at 2.53 Å (of which 1 Y is now 3.71 Å away and 2 In are now 2.46 to 2.56 Å away), and lies 1.0 Å off the site, and one O atom has moved 1.0 Å towards the defect's site.", "These energies put the crystal 4 meV per atom above its competing phases of other formulas, which is within the functional's error, so it is taken as level with them, which narrows the chemical potentials' range or fixes them.", "At a charge of −1 the defect can capture a hole from the valence-band top, which frees 1.96 eV. The atoms then move, by 2.9 amu^½ Å in mass-weighted distance, and give 0.98 eV to phonons, so the emission peaks at 0.98 eV. Of that relaxation, 0.28 eV is the correction for the cell's size, mostly for the ions' polarisation beyond it. The motion and its forces are only those within the cell. By the forces that set off that motion, the phonons' mean energy is 40 meV, and so the Huang–Rhys factor is 25. That makes the band 0.47 eV wide at half its height in the cold, and 0.58 eV at 300 K. The two states' parabolas cross 0.25 eV up, which is the classical barrier to capture without light. Any error in HSE06's gap passes into these energies. Stiff modes rule the phonons' mean energy, so the Huang–Rhys factor is a lower bound. The hole is taken from its band's edge, though by this method it first traps itself in this crystal, by 0.37 eV, which would lower the zero-phonon line by as much. In our tests in GaN, this method's emission peaks were 0.15 to 0.9 eV too low.", "The levels on the other sites are only for information, and are from r²SCAN's energies in the first supercell, counted from HSE06's valence-band top. On O4 it costs 0.61 eV more in mid-gap, and has (+3/+2) at 1.02 eV; (+2/0) at 1.35 eV; (0/−1) at 2.27 eV. On O3 it costs 0.78 eV more in mid-gap, and has (+3/+2) at 0.75 eV; (+2/0) at 1.46 eV; (0/−1) at 2.24 eV.", "The closed shell at a charge of +1 came out unstable beside a stable open one, from whose structure it wasn't started. So a lower form or spin of it may have been missed, and its energy and levels aren't settled. That charge may be the lowest in mid-gap, so the energy there isn't settled.", "These numbers aren't settled, and are only for information. The charges that came out stable are +3, +2, 0 and −1. With the Fermi level at the valence-band top, the formation energy came out at 1.83 eV at a charge of +1. Counted from the valence-band top, the runs put the level (+2/0) at 1.07 eV. In mid-gap the formation energy came out at 2.63 eV.", "N₂ and O₂ are taken as no richer than at 1000 K and 1 bar, and all else is at 0 K. With the Fermi level less than 0.14 eV above the valence-band top its energy is below zero, so it would form until it had pushed the Fermi level back.", "Its structure at a charge of +1 isn't described here, and may differ by bonds that are broken or made. Each charge's spin was chosen at a k-point that splits degenerate levels, and in PBEsol unless another came close there, so a higher one may be the true one. Only the nearest neighbours are listed, so longer bonds may be left out. An element's sites are numbered in the order in which the structure lists them. HSE06 often makes so wide a gap too narrow, by a few tenths of an eV or, in the widest, by over 2 eV, so levels may lie further from one edge or both than is given, and one just inside the true gap may be missed. The edges' error also passes into the formation energies of charged states, and of those with a shallow or localised carrier.", "The remaining notes are on the crystal's structure and ground state.", "Learned potentials relaxed some other structures of this formula and put them higher, and DFT didn't calculate them, so one may still be lower."]}, "run_times": {"this_property": ["Our DFT code, r²SCAN single point (30 atoms, 32 k-points): 22 s on 4 vCPUs (Intel Xeon 6975P-C).", "Our DFT code, HSE06 single point with band energies (30 atoms, 32 k-points, bands at 3 k-points): 97 s on 16 vCPUs (AMD EPYC).", "Our DFT code, r²SCAN single point with band energies (30 atoms, 75 k-points, bands at 4 k-points): 42 s on 4 vCPUs (Intel Xeon Platinum 8488C).", "Our DFT code, r²SCAN DFPT Γ-point phonons, permittivity and Born charges with their ground state (30 atoms, 75 k-points, further k-points of its own for the field's response): 14 min on 4 vCPUs (Intel Xeon Platinum 8375C).", "pydefect, finite-size charge corrections, 100 runs: 2 to 4 s each on 4 vCPUs, summing to 4.4 min.", "Its runs, timed or not, include those on the perfect crystal, and any on an element, but not those behind its hull of competing phases."]}}